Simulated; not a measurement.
{"formula": "AgCu2TaS4", "space_group": "I-42m", "property": "refractive index and optical absorption", "method": {"name": "r²SCAN by independent particles, moved to HSE06's gap, without excitons, local fields, phonons or spin–orbit coupling", "program": "dft", "known_error": "In our tests on 54 crystals with direct gaps over 1.2 eV, it missed the refractive index measured below the gap by 3% on average, while Abbe numbers were about a quarter too high, and absorption near the edge was often only half the measured."}, "notes": ["The onsets share the error of HSE06's gap. In our tests on nine compounds of Cu with an early transition metal, HSE06 was usually too wide, by 0.3 eV on average, and in two such oxides of Ag it was within 0.25.", "Coordinates of k are in the reciprocal axes of the conventional cell.", "The remaining notes are on the crystal's structure and ground state.", "r²SCAN puts Cu's and Ag's filled d levels too high, so such a compound's gap is typically 0.6 to 1.1 eV too narrow, and can close."], "caution": "Some of these results are doubtful; see the notes after them.", "structure": {"cell": {"a": 5.538, "c": 10.499}, "sites": [["Ag", "2a", 0, 0, 0], ["Cu", "4d", 0, 0.5, 0.25], ["Ta", "2b", 0, 0, 0.5], ["S", "8i", 0.2318, 0.2318, 0.3657]], "relaxed_in": "r²SCAN", "starting_structure": "a calculated one from the Alexandria database"}, "values": {"refractive_index_at_long_wavelengths": 2.93, "electronic_permittivity": 8.61, "refractive_index_at_589_nm": 3.54, "refractive_index_at_589_nm_by_polarisation": {"across c": 3.37, "along c": 3.87}, "birefringence_at_long_wavelengths": 0.154, "birefringence_at_589_nm": 0.503, "abbe_number": null, "onset_of_direct_absorption_at_1_per_μm_eV": 1.83, "onset_above_band_gap_eV": 0.32, "onset_of_direct_absorption_at_10_per_μm_eV": 2.43, "direct_absorption_at_589_nm_per_μm": 2.8, "efficiency_of_an_ideal_solar_cell_0.5_μm_thick_by_direct_absorption_percent": 20.6}, "ground_state": {"method": "r²SCAN", "program": "dft", "energy_above_hull_meV_per_atom": 48, "magnetic_order": "none"}, "notes_on_the_results": {"notes": ["Every transition is moved up by 0.86 eV, which makes the least direct gap 1.73 eV, as in HSE06. The band gap in HSE06 is 1.50 eV, and without phonons nothing is absorbed between the two.", "The transition across r²SCAN's least direct gap, at the zone-boundary point k = (0, 0, 1), is weak: its Kane energy 2|p|²/m is 0.31 eV, as a mean over polarisations (0.47 across c and 0.00 along c). That is summed over the 2 transitions within about 0.03 eV of the lowest. The first transition at that point whose mean Kane energy is 1 eV or more lies 0.98 eV higher.", "Some polarisation reaches 1 per μm at 1.78 eV, and at 1.93 eV all of them do, a spread of 0.15 eV. By axis, it is first reached at 1.78 eV across c and 1.93 eV along c.", "Up to 9 eV, the mean ε₂, smoothed by 0.1 eV, has peaks of 13 at 2.9 eV, 11 at 3.9 eV and 6.2 at 7.9 eV.", "Light of 589 nm lies above the direct gap, so the index there is the real part of a complex one, which we haven't tested and which can change fast with the wavelength. The mean index rises by 0.6910 from 656 to 486 nm, for an Abbe number of 3.7, which doesn't count, since the crystal absorbs at or near those wavelengths.", "Sunlight (AM1.5G) offers 28.9 mA/cm² above the band gap of 1.50 eV, of which a film 500 nm thick on a mirror, with no reflection at its front, absorbs 18.8 by direct transitions. With only the radiative loss of a perfect absorber with that gap, a film's efficiency would be 20.6%."]}, "run_times": {"this_property": ["HSE06 single point with band energies (8 atoms, 5×5×5 k-mesh, bands at 4 k-points): 26 s on 16 vCPUs (AMD EPYC).", "r²SCAN single point with independent-particle optics (8 atoms, 200 k-points, 100-point k-mesh for the optics, 84 bands, k·p interpolation between the k-points): 35 s on 4 vCPUs (AMD EPYC).", "r²SCAN single point with independent-particle optics (8 atoms, 200 k-points, 1 k-point for the optics, 17 empty bands): 19 s on 4 vCPUs (AMD EPYC).", "Together these used 11 vCPU-minutes."]}}